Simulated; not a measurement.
{"formula": "La5Pt", "space_group": "Cm", "property": "electric field gradients and quadrupole couplings", "method": {"name": "r²SCAN", "program": "dft", "known_error": "These runs use the DFT code's usual PAW data, as the ground state did."}, "notes": ["The gradients are for atoms at rest. Vzz is the tensor's principal value of largest size. A coupling is the size of eQVzz/h, for the isotope's tabulated quadrupole moment Q (Stone, IAEA, INDC(NDS)-0833, 2021). A site's number counts its element's sites in the structure's order.", "Spin–orbit coupling is left out, which can move the gradients at and beside Pt. In our tests it moved some heavy elements' by next to nothing, and Bi's in Bi₂Se₃ by over half.", "We haven't compared a gradient at Pt with measurement, so the known error doesn't cover it.", "The gradients are those of the magnetic state, whose order, uneven filling of the orbitals or slight distortion can give a site a gradient or an asymmetry that the structure's symmetry forbids. Where it makes a site's atoms differ, the largest is given. An NQR line leaves out the hyperfine field of that order, which would split it.", "The remaining notes are on the crystal's structure and ground state.", "r²SCAN can give a metal moments that are too large, or that the real one lacks, and can choose the wrong order."], "structure": {"cell": {"a": 12.641, "b": 3.835, "c": 9.036, "beta": 105.9}, "sites": [["La", "2a", 0, 0, 0], ["La", "2a", 0.0625, 0, 0.4294], ["La", "2a", 0.2987, 0, 0.187], ["La", "2a", 0.3716, 0, 0.6355], ["La", "2a", 0.6828, 0, 0.8013], ["Pt", "2a", 0.7406, 0, 0.4062]], "relaxed_in": "r²SCAN", "starting_structure": "a calculated one from the Alexandria database"}, "values": {"sites": {"La1": {"Vzz_1e21_V_per_m2": 2.75, "asymmetry": 0.29, "isotope": "139La", "quadrupole_coupling_size_MHz": 13.7, "highest_NQR_line_MHz": 2.91}, "La2": {"Vzz_1e21_V_per_m2": 6.74, "asymmetry": 0.48, "isotope": "139La", "quadrupole_coupling_size_MHz": 33.6, "highest_NQR_line_MHz": 7.03}, "La3": {"Vzz_1e21_V_per_m2": 6.9, "asymmetry": 0.7, "isotope": "139La", "quadrupole_coupling_size_MHz": 34.4, "highest_NQR_line_MHz": 6.98}, "La4": {"Vzz_1e21_V_per_m2": 7.8, "asymmetry": 0.24, "isotope": "139La", "quadrupole_coupling_size_MHz": 38.9, "highest_NQR_line_MHz": 8.28}, "La5": {"Vzz_1e21_V_per_m2": -2.32, "asymmetry": 0.65, "isotope": "139La", "quadrupole_coupling_size_MHz": 11.6, "highest_NQR_line_MHz": 2.37}, "Pt": {"Vzz_1e21_V_per_m2": 24.0, "asymmetry": 0.05, "Vzz_axis": "along b"}}}, "ground_state": {"method": "r²SCAN", "program": "dft", "energy_above_hull_meV_per_atom": null, "magnetic_order": "ferrimagnetic"}, "notes_on_the_results": {"notes": ["The gradient at Pt is what is left of large parts that cancel.", "At La1, La2, La3, La4 and La5, a coarser mesh of k-points may change the gradient by up to a quarter, or by 0.04 × 10²¹ V/m² where it is small.", "The remaining notes are on the crystal's structure and ground state.", "We don't give the energy above the hull, which is in doubt."]}, "run_times": {"this_property": ["r²SCAN single point with electric field gradients (6 atoms, 2,205 k-points, spin-polarised): 7.2 min on 16 vCPUs (Intel Xeon).", "r²SCAN single point with electric field gradients on a coarser k-mesh as a check (6 atoms, 972 k-points, spin-polarised): 6.8 min on 16 vCPUs (Intel Xeon).", "Together these used 3.7 vCPU-hours."]}}